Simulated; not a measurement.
{"formula": "Sc4Mg5Ag2", "space_group": "P2/m", "property": "orbital make-up of the electronic states", "method": {"name": "r²SCAN, with Löwdin's projections of the states", "program": "our DFT code", "known_error": "In our tests on 61 crystals, our DFT code and VASP agreed within 0.05 eV on a centre and 1 point on a share nine times in ten, but another choice of orbitals often changes a share by 10 to 60% of itself, and typically moves a centre by 0.1 eV, or by 0.3 for an early metal's d and 0.7 for a metal's p."}, "notes": ["Our DFT code projects the states on free atoms' orbitals, made orthogonal by Löwdin's method, and our own script averages over energy, so counts and shares are approximate.", "A shell's centre is the mean energy of the middle 80% of its filled states, over all its element's atoms, and its marks are the means around their 10% and 90% points. Its count includes its share of the bonds, so a formally empty shell has one too.", "Energies are from the Fermi level, and states are counted down to −12 eV, or −17 for Sc 3d. A shell may have gaps between its marks, so its centre is a mean and needn't be a level. Weight in a distant band can pull a mark far out, and the centre too.", "Densities of states are of both spins, and are converged to about 5%, except beside narrow peaks and in dips. Those at the Fermi level are averaged over about 0.1 eV, so beside a steep edge they take in its tail.", "The rest of the states lies in shells that aren't named, such as most elements' outer s, or in no orbital, as between the atoms. Most metals' empty p shells aren't projected on, so their neighbours' counts and shares take in part of that weight.", "The d shell of Sc is wide enough to take in part of the neighbours' states, so its weight in the filled states and at the Fermi level can be too high."], "values": {"filled_shells": {"Sc 3d": {"electrons_per_atom": 2.0, "centre_eV": -1.17, "lower_mark_eV": -3.8, "upper_mark_eV": -0.2}, "Ag 4d": {"electrons_per_atom": 9.7, "centre_eV": -5.51, "lower_mark_eV": -6.0, "upper_mark_eV": -4.8}}, "states_at_the_fermi_level_per_eV_per_atom": 0.81, "mean_states_per_eV_per_atom_in_ranges_from_the_fermi_level": {"−1.5 to 0 eV": 0.62, "−0.3 to 0 eV": 0.71, "0 to 0.3 eV": 0.92, "0 to 1.5 eV": 0.9}, "shares_at_the_fermi_level_percent": {"Sc 3d": 64, "Ag 4d": 1, "the rest": 35}, "states_at_the_fermi_level_per_eV_per_atom_of_its_element": {"Sc 3d": 1.44, "Ag 4d": 0.06}}, "structure": {"cell": {"a": 7.665, "b": 3.25, "c": 9.916, "beta": 92.7}, "sites": [["Sc", "2m", 0.2566, 0, 0.5525], ["Sc", "2m", 0.3413, 0, 0.1231], ["Mg", "1b", 0, 0.5, 0], ["Mg", "2n", 0.0588, 0.5, 0.3076], ["Mg", "2n", 0.3066, 0.5, 0.8371], ["Ag", "2n", 0.4365, 0.5, 0.3602]], "relaxed_in": "r²SCAN", "starting_structure": "a calculated one from the Alexandria database"}, "ground_state": {"method": "r²SCAN", "program": "our DFT code", "energy_above_hull_meV_per_atom": 65, "magnetic_order": "none"}, "notes_on_the_results": {"notes": ["Within 1.5 eV of the Fermi level the density of states, per eV and atom and averaged over about 0.1 eV, is highest (1.18) at +0.50 eV. It stays above half of that from −0.78 to +0.97 eV. Within 1.5 eV of the Fermi level it is lowest (0.42) at the lower end of that range."]}, "run_times": {"this_property": ["Our DFT code, r²SCAN single point with density of states (11 atoms, 220 k-points, 1,260-point k-mesh for the density of states): 41 s on 16 vCPUs (AMD EPYC)."]}}